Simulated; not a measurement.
{"formula": "Ta4BTe5", "space_group": "C2/m", "property": "relaxed structure and formation energy", "method": {"name": "r²SCAN", "program": "dft", "known_error": "On compounds other than oxides and halides in our tests, it missed measured formation enthalpies by 0.06 eV per atom and volumes by 1.6% on average. Its competing phases and elements may have used any of our builds. Put on one zero, their energies agreed within 0.13 meV per atom in nine of ten, but about one magnetic run in fifty ended in another state."}, "notes": ["A learned potential took the relaxation's first steps, and DFT finished it. No distortion of lower symmetry was looked for, except any that an order of spins or orbitals brings, so the crystal may be unstable against one.", "The values with spin–orbit coupling rest on a further run, with no atom moved. All the others leave it out.", "The hull is built from a list of measured and predicted phases of these elements, in the same method. Most of those were relaxed by a learned potential and then loosely by DFT, which in a few left the potential's cell as it was.", "In our tests the cohesive energies of 22 transition metals missed by 0.4 eV per atom on average, and a compound carries its elements' errors in proportion.", "The states at the Fermi level are averaged over about 0.1 eV.", "A label such as Ta1 counts that element's sites, in the structure's order.", "The formation energy is relative to bcc Ta, α-rhombohedral B and trigonal Te.", "Our list of phases has no other structure of this formula, so none was compared."], "structure": {"cell": {"a": 17.047, "b": 3.593, "c": 7.75, "beta": 103.13}, "sites": [["Ta", "4i", 0.1309, 0, 0.0671], ["Ta", "4i", 0.497, 0, 0.1879], ["B", "2a", 0, 0, 0], ["Te", "2c", 0, 0, 0.5], ["Te", "4i", 0.3285, 0, 0.1723], ["Te", "4i", 0.3396, 0, 0.6553]], "relaxed_in": "r²SCAN", "before_relaxation": {"source": "a calculated one from the Alexandria database", "space_group": "C2/m", "cell": {"a": 16.95, "b": 3.576, "c": 7.797, "beta": 103.14}, "sites": [["Ta", "4i", 0.1327, 0, 0.0678], ["Ta", "4i", 0.4962, 0, 0.1875], ["B", "2a", 0, 0, 0], ["Te", "2c", 0, 0, 0.5], ["Te", "4i", 0.3263, 0, 0.1752], ["Te", "4i", 0.3394, 0, 0.652]]}}, "values": {"formation_energy_eV_per_atom": -0.474, "energy_above_hull_meV_per_atom": 41, "cohesive_energy_eV_per_atom": 5.41, "band_gap_eV": 0.0, "states_at_fermi_level_per_eV_per_atom": 0.27, "unenhanced_sommerfeld_coefficient_mJ_per_K2_per_mol_of_atoms": 0.63, "density_g_per_cm3": 9.86, "volume_Å3_per_atom": 23.11, "magnetic_order": "none", "formation_energy_with_spin_orbit_eV_per_atom": -0.471, "band_gap_with_spin_orbit_eV": 0.0, "states_at_fermi_level_with_spin_orbit_per_eV_per_atom": 0.28, "dimensions_of_bonding": 3, "is_polar": false, "nearest_neighbours_Å": {"Ta–B": 2.17, "Ta–Te": 2.76}, "neighbours": {"Ta1": "1 B at 2.17 Å, 5 Te (2 at 2.76, 2 at 2.78 and 1 at 3.28 Å) and 6 Ta (2 at 3.15, 2 at 3.21 and 2 at 3.59 Å) [TaBTe₅ octahedron, uneven bonds, angles 77 to 104°]", "Ta2": "2 B at 2.32 Å (101° apart), 4 Te (1 at 2.77, 1 at 2.85 and 2 at 3.00 Å) and 5 Ta (1 at 2.94, 2 at 3.15 and 2 at 3.21 Å) [TaB₂Te₄ octahedron, angles 73 to 101°]", "B": "6 Ta (2 at 2.17 and 4 at 2.32 Å)", "Te1": "4 Ta at 3.00 Å", "Te2": "4 Ta (2 at 2.78, 1 at 2.85 and 1 at 3.28 Å)", "Te3": "3 Ta (2 at 2.76 and 1 at 2.77 Å)"}, "lowest_mixture_of_other_formulas": [{"formula": "TaTe2", "space_group": "C2/m", "share_of_atoms": 0.45, "formation_energy_eV_per_atom": -0.425, "structure_is_from": "the Materials Project"}, {"formula": "Ta4BTe4", "space_group": "Pbam", "share_of_atoms": 0.45, "formation_energy_eV_per_atom": -0.523, "structure_is_by_analogy": true}, {"formula": "TaB", "space_group": "Cmcm", "share_of_atoms": 0.1, "formation_energy_eV_per_atom": -0.884, "structure_is_from": "the Materials Project"}], "energy_above_that_mixture_meV_per_atom": 41}, "notes_on_the_results": {"notes": ["Through its 5 Te, Ta1 shares edges with 4 Ta, and corners with 5 Ta (Ta–Te–Ta 68 to 168°). Through its 4 Te, Ta2 shares an edge with 1 Ta, and corners with 9 Ta (Ta–Te–Ta 68 to 180°). That count leaves out B.", "The strongest bonds, judged by their lengths, form a three-dimensional network, which would be layers without the Ta–Te bonds of 3.28 Å or more.", "No lower state came from starting with parallel spins."]}, "run_times": {"relaxation_and_ground_state": ["The learned potential PET-MAD, first guess at the structure, which DFT may not use (10 atoms): 13 s on 4 vCPUs (Intel Xeon).", "r²SCAN single point, 2 runs (10 atoms): 14 s (150 k-points, light settings) and 17 s (60 k-points, spin-polarised) on 4 vCPUs (AMD EPYC).", "r²SCAN single point, 3 runs (10 atoms): from 8 s (150 k-points, spin-polarised, light settings) to 11 s (450 k-points) on 16 vCPUs (AMD EPYC), summing to 29 s.", "r²SCAN relaxation, 2 runs (10 atoms): 13 s (192 k-points, 6 steps) and 28 s (450 k-points, 5 steps) on 16 vCPUs (AMD EPYC).", "r²SCAN single point with band energies (10 atoms, 225 k-points, bands at 282 k-points): 17 s on 16 vCPUs (AMD EPYC).", "r²SCAN single point with density of states (10 atoms, 96 k-points, 768-point k-mesh for the density of states): 13 s on 16 vCPUs (AMD EPYC).", "r²SCAN+SOC single point with density of states (10 atoms, 96 k-points, 768-point k-mesh for the density of states): 47 s on 16 vCPUs (AMD EPYC).", "Together these used 42 vCPU-minutes."]}}